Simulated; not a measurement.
{"formula": "C18H13N3", "space_group": "P-1", "property": "orbital make-up of the electronic states", "method": {"name": "r²SCAN+rVV10, with Löwdin's projections of the states", "program": "our DFT code", "known_error": "In our tests on 61 crystals, our DFT code and VASP agreed within 0.05 eV on a centre and 1 point on a share nine times in ten, but another choice of orbitals often changes a share by 10 to 60% of itself, and typically moves a centre by 0.1 eV, or by 0.3 for an early metal's d and 0.7 for a metal's p."}, "notes": ["Our DFT code projects the states on free atoms' orbitals, made orthogonal by Löwdin's method, and our own script averages over energy, so counts and shares are approximate.", "A shell's centre is the mean energy of the middle 80% of its filled states, over all its element's atoms, and its marks are the means around their 10% and 90% points. Its count includes its share of the bonds, so a formally empty shell has one too.", "What a shell has below the lowest energy that is counted, as in the 2s bands of N, O and F, is left out, so its count can be short.", "Energies are from the valence-band top, and states are counted down to −12 eV. A shell may have gaps between its marks, so its centre is a mean and needn't be a level. Weight in a distant band can pull a mark far out, and the centre too.", "The shares of the highest filled and the lowest empty state are means over any states that are degenerate with them. Those within 0.3 eV can differ, since a flatter band nearby can outweigh that state.", "The rest of the states lies in shells that aren't named, such as most elements' outer s, or in no orbital, as between the atoms.", "The remaining notes are on the crystal's structure and ground state.", "In a crystal of molecules, the gap in r²SCAN+rVV10 was typically 35 to 45% narrower than by G₀W₀ in our tests."], "structure": {"cell": {"a": 7.206, "b": 8.537, "c": 10.785, "alpha": 77.09, "beta": 89.44, "gamma": 89.04}, "sites": [["C", "2i", 0.0134, 0.4325, 0.1791], ["C", "2i", 0.0218, 0.2887, 0.1381], ["C", "2i", 0.0687, 0.5644, 0.7039], ["C", "2i", 0.1176, 0.8471, 0.6834], ["C", "2i", 0.1363, 0.7085, 0.6343], ["C", "2i", 0.1925, 0.9832, 0.5888], ["C", "2i", 0.1968, 0.796, 0.2232], ["C", "2i", 0.2183, 0.7519, 0.5055], ["C", "2i", 0.2506, 0.9274, 0.4807], ["C", "2i", 0.2484, 0.8319, 0.0959], ["C", "2i", 0.2791, 0.2373, 0.5027], ["C", "2i", 0.3055, 0.6895, 0.3122], ["C", "2i", 0.3326, 0.0358, 0.3811], ["C", "2i", 0.346, 0.1938, 0.3935], ["C", "2i", 0.4073, 0.7632, 0.0533], ["C", "2i", 0.4612, 0.6154, 0.2701], ["C", "2i", 0.4621, 0.8035, 0.9156], ["C", "2i", 0.488, 0.3458, 0.8573], ["H", "2i", 0.0738, 0.5398, 0.1209], ["H", "2i", 0.084, 0.286, 0.0464], ["H", "2i", 0.076, 0.455, 0.6685], ["H", "2i", 0.0724, 0.8498, 0.2542], ["H", "2i", 0.1642, 0.9158, 0.0277], ["H", "2i", 0.2842, 0.3621, 0.5098], ["H", "2i", 0.3829, 1.0003, 0.2966], ["H", "2i", 0.3638, 0.4008, 0.888], ["H", "2i", 0.4169, 0.7103, 0.8677], ["H", "2i", 0.4053, 0.2848, 0.3178], ["H", "2i", 0.3875, 0.1877, 0.0958], ["H", "2i", 0.4557, 0.468, 0.6609], ["H", "2i", 0.3984, 0.9169, 0.8664], ["N", "2i", 0.0419, 0.8518, 0.7952], ["N", "2i", 0.2042, 0.1335, 0.6019], ["N", "2i", 0.2534, 0.6465, 0.4402]], "relaxed_in": "r²SCAN+rVV10", "starting_structure": "a measured one from the Crystallography Open Database"}, "values": {"filled_shells": {"C 2p": {"electrons_per_atom": 2.7, "centre_eV": -5.0, "lower_mark_eV": -9.4, "upper_mark_eV": -1.3}, "H 1s": {"electrons_per_atom": 0.7, "centre_eV": -5.74, "lower_mark_eV": -9.8, "upper_mark_eV": -3.2}, "N 2p": {"electrons_per_atom": 3.5, "centre_eV": -3.7, "lower_mark_eV": -9.0, "upper_mark_eV": -0.9}}, "shares_within_0.3_eV_of_the_valence_band_top_percent": {"C 2p": 69, "N 2p": 23, "H 1s": 3, "the rest": 5}, "shares_within_0.3_eV_of_the_conduction_band_bottom_percent": {"C 2p": 73, "N 2p": 23, "H 1s": 1, "the rest": 3}, "shares_of_the_highest_filled_state_percent": {"C 2p": 66, "N 2p": 26, "H 1s": 3, "the rest": 6}, "shares_of_the_lowest_empty_state_percent": {"C 2p": 75, "N 2p": 21, "H 1s": 1, "the rest": 4}}, "ground_state": {"method": "r²SCAN+rVV10", "program": "our DFT code", "energy_above_hull_meV_per_atom": 213, "magnetic_order": "none"}, "notes_on_the_results": {"notes": ["The remaining notes are on the crystal's structure and ground state.", "Its volume ends 8% smaller than in the measured structure from which it began. The calculation leaves out thermal and zero-point expansion."]}, "run_times": {"this_property": ["Our DFT code, r²SCAN+rVV10 single point with density of states (68 atoms, 36 k-points, 336-point k-mesh for the density of states): 3.4 min on 16 vCPUs (Intel Xeon)."]}}